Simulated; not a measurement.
{"formula": "Zn3CrN4", "space_group": "Pmn2_1", "property": "spin–orbit splittings at the band edges", "method": {"name": "r²SCAN with spin–orbit coupling", "program": "dft", "known_error": "In our tests on 11 semiconductors with no atom heavier than tellurium, r²SCAN's split-off energies were typically 5% under the measured ones (in Carrier and Wei, arXiv:cond-mat/0403409), while its gaps are usually too narrow, and its spin splittings have had only one test against measurement (Sakano et al., arXiv:1205.3005)."}, "notes": ["The bands, and so the gap, were made self-consistent with spin–orbit coupling, with no atom moved.", "Coordinates of k are in the reciprocal axes of the conventional cell.", "The remaining notes are on the crystal's structure and ground state.", "The gap in r²SCAN is typically 20 to 30% too narrow, by our tests."], "structure": {"cell": {"a": 6.318, "b": 5.481, "c": 5.21}, "sites": [["Zn", "2a", 0, 0.1594, 0], ["Zn", "4b", 0.248, 0.3296, 0.4973], ["Cr", "2a", 0, 0.8273, 0.5013], ["N", "2a", 0, 0.1265, 0.6131], ["N", "2a", 0, 0.8252, 0.1707], ["N", "4b", 0.2284, 0.6779, 0.6124]], "relaxed_in": "r²SCAN", "starting_structure": "a calculated one from the Alexandria database"}, "values": {"r²SCAN_gap_without_the_coupling_eV": 1.3, "r²SCAN_gap_with_the_coupling_eV": 1.3, "valence_top_at": "zone-boundary point k = (0, 0.5, 0)", "conduction_bottom_at": "zone-boundary point k = (0.5, 0.5, 0.5)", "valence_spin_splitting_meV": 0, "valence_spin_splitting_coefficient_α_eV_Å": "under 0.05", "conduction_spin_splitting_meV": 0, "conduction_spin_splitting_coefficient_α_eV_Å": "under 0.05"}, "ground_state": {"method": "r²SCAN", "program": "dft", "energy_above_hull_meV_per_atom": 0, "magnetic_order": "none"}, "notes_on_the_results": {"notes": ["Without the coupling, neither edge is a threefold level that lies clear of the other bands, so no split-off energy is given.", "Spins at the valence edge: the band's two branches lie within 1 meV of each other. Near the zone-boundary point k = (0, 0.5, 0) they have no splitting that is linear in k, or one with a coefficient under 0.05 eV Å. The fit gives about 0.019, which is too small to be resolved here.", "Spins at the conduction edge: the band's two branches lie within 1 meV of each other. Near the zone-boundary point k = (0.5, 0.5, 0.5) they have no splitting that is linear in k, or one with a coefficient under 0.05 eV Å. The fit gives about 0.012, which is too small to be resolved here."]}, "run_times": {"this_property": ["r²SCAN+SOC single point with band energies (16 atoms, 54 k-points, with a search for the band edges over many further k-points): 43 s on 16 vCPUs (AMD EPYC)."]}}